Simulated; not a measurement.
{"formula": "CuP4Se4I", "space_group": "Cmce", "property": "lattice thermal conductivity", "of": {"temperature_K": 300}, "method": {"name": "the phonons' Boltzmann equation with three-phonon, four-phonon and isotope scattering, and wave-like tunnelling between branches, on forces from r²SCAN+rVV10", "program": "The DFT code, phono3py 4.13 and FourPhonon 1.3, with our own scripts for the force constants", "known_error": "In our test of r²SCAN+rVV10 near 300 K on 14 crystals of layers or chains, and none of molecules, it was typically a factor of 1.4 from the measured value, and mostly too high."}, "notes": ["The crystal is taken as perfectly ordered, and any mixing of its elements on one kind of site, as in a solid solution, would usually lower the conductivity, and greatly if their masses differ widely.", "The conductivity is a mean over directions, for the perfect lattice as it is at 0 K, whether or not that survives to this temperature.", "The force constants were fitted to the forces in 36 randomly displaced supercells, with Born charges found by perturbation theory with r²SCAN.", "Across weak bonds the value is the least sure: in three layered crystals, other random supercells moved it by 11 to 24%, and the ratio of the best direction to the worst by up to 37%.", "The strongest bonds set the cubic forces' share, which says little of a loosely held atom.", "The carriers' medians are weighted by the heat that each mode carries, and that of the free path needn't be the product of the other two. These medians follow whichever modes still carry the heat, so more scattering can raise them.", "The carriers' speed along a direction is only its part that way, and the figures that name no direction are of the mean.", "Branches are counted from the lowest at each wavevector.", "The phonons' mesh has 150 wavevectors, and a listed mode's share of the heat is that of all its equivalent wavevectors together. The modes nearest Γ also stand for the longer waves that the mesh misses, so their shares, and those of the lowest frequencies, depend on the mesh.", "Tunnelling between branches is in the conductivity, and is left out of the shares of the heat and of the medians.", "An element's sites are numbered in the order in which the structure lists them.", "Wavevectors q are in the reciprocal axes of the conventional cell.", "The values leave out spin–orbit coupling.", "The remaining notes are on the crystal's structure and ground state.", "r²SCAN+rVV10 puts Cu's and Ag's filled d levels too high, so such a compound's gap is typically 0.6 to 1.1 eV too narrow, and can close."], "structure": {"cell": {"a": 14.77, "b": 11.986, "c": 12.325}, "sites": [["Cu", "8d", 0.0972, 0, 0], ["P", "16g", 0.1085, 0.1476, 0.2586], ["P", "16g", 0.1819, 0.0363, 0.1454], ["Se", "8e", 0.25, 0.4059, 0.25], ["Se", "8f", 0, 0.0226, 0.3102], ["Se", "16g", 0.2028, 0.1492, 0.4061], ["I", "8f", 0, 0.1817, 0.9781]], "relaxed_in": "r²SCAN+rVV10", "starting_structure": "a calculated one from the Materials Project"}, "values": {"conductivity_W_per_m_K": 0.88, "conductivity_by_axis_W_per_m_K": {"a": 1.3, "b": 0.45, "c": 0.86}, "isotopically_pure_conductivity_W_per_m_K": 0.89, "conductivity_in_100_nm_grains_W_per_m_K": 0.71, "conductivity_by_axis_within_one_100_nm_grain_W_per_m_K": {"a": 1.1, "b": 0.33, "c": 0.67}, "frequency_below_which_heat_is_carried_in_100_nm_grains_cm-1": {"50%": 38, "90%": 121}, "percent_of_heat_by_the_lowest_three_branches_in_100_nm_grains": 40, "lattice_thermal_diffusivity_mm2_per_s": 0.64, "isochoric_heat_capacity_MJ_per_m3_K": 1.37, "heat_carriers": {"median_free_path_nm": 11, "median_speed_km_per_s": 1.3, "median_lifetime_ps": 9.5, "percent_of_heat_capacity_that_carries_half_the_heat": 1.3}, "heat_carriers_along_the_best_direction": {"median_speed_km_per_s": 1.1, "median_lifetime_ps": 6.4, "percent_of_heat_capacity_that_carries_half_the_heat": 1.5}, "heat_carriers_along_the_worst_direction": {"median_speed_km_per_s": 1.0, "median_lifetime_ps": 19, "percent_of_heat_capacity_that_carries_half_the_heat": 0.2}, "frequency_below_which_heat_is_carried_cm-1": {"50%": 29, "90%": 115}, "percent_of_heat_by_frequency_cm-1": {"0 to 20": 36, "20 to 40": 25, "40 to 60": 12, "60 to 80": 10, "80 to 100": 4, "100 to 120": 5, "120 to 140": 2, "140 to 160": 2, "over 160": 4}, "percent_of_heat_by_branch": {"1": 17, "2": 26, "3": 8, "4": 2, "5": 3, "6": 2, "7 to 120": 42}, "modes_that_carry_the_most_heat": [{"branch": 2, "at": "q = (0, 0, 1/5)", "equivalent_wavevectors": 2, "frequency_cm-1": 10, "speed_km_per_s": 1.9, "lifetime_ps": 110, "percent_of_heat": 3.8}, {"branch": 2, "at": "q = (1/3, 0, 0)", "equivalent_wavevectors": 2, "frequency_cm-1": 14, "speed_km_per_s": 1.9, "lifetime_ps": 60, "percent_of_heat": 3.3}, {"branch": 2, "at": "q = (1/3, 0, 1/5)", "equivalent_wavevectors": 4, "frequency_cm-1": 20, "speed_km_per_s": 1.9, "lifetime_ps": 36, "percent_of_heat": 3.0}, {"branch": 2, "at": "q = (1/3, 1/5, 0)", "equivalent_wavevectors": 4, "frequency_cm-1": 17, "speed_km_per_s": 1.8, "lifetime_ps": 38, "percent_of_heat": 2.8}, {"branch": 2, "at": "q = (1/3, 1/5, 1/5)", "equivalent_wavevectors": 8, "frequency_cm-1": 22, "speed_km_per_s": 1.7, "lifetime_ps": 23, "percent_of_heat": 2.7}, {"branch": 2, "at": "q = (0, 1/5, 1/5)", "equivalent_wavevectors": 4, "frequency_cm-1": 13, "speed_km_per_s": 1.7, "lifetime_ps": 47, "percent_of_heat": 2.6}, {"branch": 1, "at": "q = (0, 1/5, 0)", "equivalent_wavevectors": 2, "frequency_cm-1": 8, "speed_km_per_s": 1.5, "lifetime_ps": 85, "percent_of_heat": 1.9}, {"branch": 3, "at": "q = (0, 1/5, 0)", "equivalent_wavevectors": 2, "frequency_cm-1": 10, "speed_km_per_s": 1.9, "lifetime_ps": 54, "percent_of_heat": 1.9}], "heat_capacity_weighted_anharmonic_linewidth_percent_of_frequency": 1.6, "cubic_forces_at_classical_thermal_displacements_percent_of_harmonic": 16, "four_phonon_percent_of_heat_carrying_phonons_scattering": 14, "tunnelling_percent_of_conductivity": 14}, "ground_state": {"method": "r²SCAN+rVV10", "program": "dft", "energy_above_hull_meV_per_atom": 0, "magnetic_order": "none"}, "notes_on_the_results": {"notes": ["The conductivity would be 18% higher without four-phonon scattering, and unchanged in the relaxation-time approximation.", "Our own correction for the longest sound waves, which phono3py's mesh samples poorly, gives 12% of the conductivity.", "The grains' walls are taken to scatter every phonon. The conductivity in grains includes 0.13 W/(m K) of tunnelling, which was calculated again with the walls' scattering added to the modes' widths. The values by axis within one grain include tunnelling.", "Tunnelling isn't calculated again for the mean values without four-phonon scattering and with one isotope of each element, but is held at 0.12 W/(m K).", "By the fitted force constants, the lowest optical mode at Γ is 24 cm⁻¹, with 54% of its kinetic energy on Se (23% on Se3 and 23% on Se1), 24% on I and 14% on P; and the lowest mode of the waves that double the cell, at q = (0, 0, 1/2), is 19 cm⁻¹, moving the atoms mostly along b, with 48% of its kinetic energy on Se (24% on Se3 and 12% on Se1), 23% on I, 18% on P and 11% on Cu. Under 40 cm⁻¹ the fit can be off by tens of cm⁻¹, and can hide a weak instability. A mode can be low because its atoms are heavy, so these shares needn't show which atom is held most loosely.", "A separate calculation of its harmonic spectrum, by frozen waves, found no imaginary mode at its own wavevectors."]}, "run_times": {"this_property": ["Drawing of randomly displaced supercells: 3 s on 4 vCPUs (AMD EPYC).", "r²SCAN+rVV10 single point, 40 runs: from 19 s (120 atoms, 2 k-points) to 2.5 min (200 atoms, 4 k-points) on 16 vCPUs, summing to 50 min.", "r²SCAN DFPT permittivity and Born charges with their ground state (40 atoms, 16 k-points, further k-points of its own for the field's response): 7.6 min on 4 vCPUs (Intel Xeon Platinum 8488C).", "phono3py and FourPhonon, phonon Boltzmann transport with three-phonon scattering and randomly sampled four-phonon processes, after a fit of force constants to given forces (40 atoms, 150 three-phonon q-points): 7.3 min on 16 vCPUs (AMD EPYC).", "Together these used 16 vCPU-hours."]}}